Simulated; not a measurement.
{"formula": "PtInGe", "space_group": "P4/nmm", "property": "optical response and colour of a metal", "method": {"name": "r²SCAN", "program": "dft", "known_error": "In our tests on 21 metals, its reflectance near 633 nm missed the measured one by 4 percentage points in the median, but by 19 to 28 in copper, TiN and AuAl₂, and in an earlier test by 38 in VN."}, "notes": ["The spectrum is that of independent particles, without local fields or spin–orbit coupling. The free electrons' damping isn't calculated, but taken as 0.1 eV. The transitions between bands are smeared by 0.1 eV, and their lifetimes, which would smooth peaks and dips, are left out.", "A reflectance is a flat surface's at normal incidence, and the colour is that of its mirror reflection in daylight. They and ε are means over polarisations. The film is free-standing and has that mean ε, and the sunlight is AM1.5G. The sphere is far smaller than the wavelength, and a value for a range is a mean over photon energy.", "The lowest plasmon is taken as the first energy at which ε₁ rises through zero with an ε₂ under 2, or under 5 if that zero is sharp. The strongest peak of energy loss can lie far higher. Over 8 eV ε₁ often grazes zero, so the plasmon can be many eV wide, and another zero could have counted. Its energy hasn't been tested against measurement."], "values": {"unscreened_plasma_energy_of_free_electrons_eV": 5.94, "least_unscreened_plasma_energy_over_polarisations_eV": 5.46, "polarisation_of_plasmon_and_onset": "across c", "lowest_plasmon_eV": 14.09, "interband_onset_eV": null, "reflectance_percent": {"450 nm": 52, "550 nm": 60, "633 nm": 69, "650 nm": 70}, "permittivity_at_633_nm": {"ε1": -12, "ε2": 14}, "interband_ε2": {"0.5 eV": 70, "0.75 eV": 58, "1 eV": 49, "1.25 eV": 37, "1.5 eV": 22, "2 eV": 13, "3 eV": 9.9, "5 eV": 6.6}, "plasmonic_quality_−ε1/ε2_at_633_nm": 0.86, "colour_CIELAB": {"L*": 82, "a*": 3, "b*": 8, "C*": 9}, "sunlight_absorbed_by_an_opaque_piece_percent": 31, "daylight_through_a_10_nm_film_percent": 32, "width_of_hyperbolic_range_eV": 0.0, "absorption_of_a_small_sphere_in_water_um2_per_um3": {"400 to 700 nm": 21, "700 to 1350 nm": 3.4}, "mean_interband_ε2_from_800_to_2500_nm": 46}, "structure": {"origin_choice": 2, "cell": {"a": 4.404, "c": 6.167}, "sites": [["Pt", "2c", 0.25, 0.25, 0.2812], ["In", "2a", 0.75, 0.25, 0], ["Ge", "2b", 0.75, 0.25, 0.5]], "relaxed_in": "r²SCAN", "starting_structure": "a calculated one from the Alexandria database"}, "ground_state": {"method": "r²SCAN", "program": "dft", "energy_above_hull_meV_per_atom": 24, "magnetic_order": "none"}, "notes_on_the_results": {"notes": ["The free electrons' plasma energy is 5.94 eV (6.2 across c and 5.5 along c). The plasmon is given for light polarised across c, where the crystal conducts best. That polarisation's ε₁ first rises through zero at 4.78 eV, but with an ε₂ of 6.1 that is too damped to count as a plasmon. The lowest zero that is sharp, or has little loss, is the plasmon at 14.09 eV.", "Up to 8 eV, the mean ε₂ of the transitions between bands has a local peak of 7.5 at 6.2 eV. For light polarised across c, the ε₂ of the transitions between bands is already over 1 at 0.3 eV, the lowest energy that is looked at, so no onset is given. A clear window, in which it stays under 1 just above the plasmon, is looked for only where the plasmon lies under 5 eV.", "At 633 nm, depending on the polarisation, it reflects 72% across c and 63% along c, a contrast of 8 points by the unrounded values.", "Between 0.5 and 5 eV, a small sphere of it in water absorbs with its most prominent peak at 4.46 eV, where its cross-section for each volume is 78 μm² per μm³ and ε is −2.0 + 5.6i. The sphere's plasmon needs ε₁ near −3.5 and a small ε₂.", "From 5.52 eV to 5.86 eV, ε₁ is negative for one polarisation and positive for another, and that is the widest of several such stretches. But to count as hyperbolic it has to be larger in size than ε₂ in both, and no such range is 0.05 eV wide. Within that stretch it comes nearest at 5.68 eV, where ε is −0.95 + 7.3i across c and 0.59 + 7.0i along c."]}, "run_times": {"this_property": ["r²SCAN single point with independent-particle optics (6 atoms, 490 k-points, 45 empty bands, k·p interpolation between the k-points): 12 min on 4 vCPUs (Intel Xeon 6975P-C)."]}}